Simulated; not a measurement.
{"formula": "LaTa3O9", "space_group": "Pnma", "property": "Bader charges", "method": {"name": "r²SCAN, with Bader's analysis of the density", "program": "our DFT code", "known_error": "In our tests on over 100 crystals, our DFT code's and VASP's mean charges of an element differed by 0.01 e in the median, and by about 0.3 e at most, in perchlorates, where our DFT code's match a calculation with all the electrons."}, "notes": ["Sites are numbered by element in the order of the structure's list, and are given only where an element's atoms differ by 0.05 e or more.", "A Bader charge is not an oxidation state: in a salt it's usually smaller, and in an alloy it also counts how the atoms share the space.", "Our own script averages the atoms' charges, and gives any maximum of the density on a bond between two like atoms of a non-metal or metalloid to those atoms.", "The values leave out spin–orbit coupling.", "The remaining notes are on the crystal's structure and ground state.", "In a wide-gap oxide of Ti, V, Nb, Ta, Mo or W, the gap in r²SCAN is typically 0 to 15% below the measured edge of absorption, by our tests."], "structure": {"cell": {"a": 6.589, "b": 7.685, "c": 12.527}, "sites": [["La", "4c", 0.0486, 0.25, 0.523], ["Ta", "4a", 0, 0, 0], ["Ta", "8d", 0.2188, 0.0022, 0.2836], ["O", "4c", 0.1919, 0.25, 0.3186], ["O", "4c", 0.2938, 0.25, 0.7958], ["O", "4c", 0.4364, 0.25, 0.5204], ["O", "8d", 0.0271, 0.0327, 0.1565], ["O", "8d", 0.0899, 0.017, 0.6657], ["O", "8d", 0.2166, 0.5278, 0.4568]], "relaxed_in": "r²SCAN", "starting_structure": "a measured one from the Crystallography Open Database"}, "values": {"mean_charges_e": {"La": 2.26, "Ta": 3.05, "O": -1.27}, "charges_of_unlike_sites_e": {"O1": -1.26, "O2": -1.24, "O3": -1.28, "O4": -1.26, "O5": -1.25, "O6": -1.3}, "mean_basin_volumes_Å3": {"La": 17.8, "Ta": 8.9, "O": 12.7}}, "ground_state": {"method": "r²SCAN", "program": "our DFT code", "energy_above_hull_meV_per_atom": 0, "magnetic_order": "none"}, "run_times": {"this_property": ["Our DFT code, r²SCAN single point with Bader charges (52 atoms, 72 k-points): 38 s on 16 vCPUs (AMD EPYC)."]}}